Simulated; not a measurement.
{"formula": "CaMg2Pd9", "space_group": "P4/mmm", "property": "electric field gradients and quadrupole couplings", "method": {"name": "r²SCAN", "program": "our DFT code", "known_error": "In our tests on 74 crystals, 83 quadrupole couplings of various elements lay typically 10% from the measured ones, and within 25% four times in five, though small ones can be far off."}, "notes": ["The gradients are for atoms at rest. Vzz is the tensor's principal value of largest size. A coupling is the size of eQVzz/h, for the isotope's tabulated quadrupole moment Q (Stone, IAEA, INDC(NDS)-0833, 2021). A site's number counts its element's sites in the structure's order."], "caution": "Some of these results are doubtful; see the notes after them.", "structure": {"cell": {"a": 3.993, "c": 11.907}, "sites": [["Ca", "1a", 0, 0, 0], ["Mg", "2g", 0, 0, 0.3389], ["Pd", "1c", 0.5, 0.5, 0], ["Pd", "2e", 0, 0.5, 0.5], ["Pd", "2h", 0.5, 0.5, 0.3388], ["Pd", "4i", 0, 0.5, 0.1787]], "relaxed_in": "r²SCAN", "starting_structure": "a calculated one from the Alexandria database"}, "values": {"sites": {"Ca": {"Vzz_1e21_V_per_m2": -0.1, "asymmetry": 0.0, "isotope": "43Ca", "quadrupole_coupling_size_MHz": 0.103, "highest_NQR_line_MHz": 0.022}, "Mg": {"Vzz_1e21_V_per_m2": -0.07, "asymmetry": 0.0, "Vzz_axis": "along c", "isotope": "25Mg", "quadrupole_coupling_size_MHz": 0.346, "highest_NQR_line_MHz": 0.104}, "Pd1": {"Vzz_1e21_V_per_m2": -10.6, "asymmetry": 0.0, "isotope": "105Pd", "quadrupole_coupling_size_MHz": 169, "highest_NQR_line_MHz": 50.7}, "Pd2": {"Vzz_1e21_V_per_m2": -4.54, "asymmetry": 0.38, "isotope": "105Pd", "quadrupole_coupling_size_MHz": 72.4, "highest_NQR_line_MHz": 21.2}, "Pd3": {"Vzz_1e21_V_per_m2": -3.2, "asymmetry": 0.0, "isotope": "105Pd", "quadrupole_coupling_size_MHz": 51.1, "highest_NQR_line_MHz": 15.3}, "Pd4": {"Vzz_1e21_V_per_m2": -6.16, "asymmetry": 0.03, "isotope": "105Pd", "quadrupole_coupling_size_MHz": 98.4, "highest_NQR_line_MHz": 29.5}}}, "ground_state": {"method": "r²SCAN", "program": "our DFT code", "energy_above_hull_meV_per_atom": 27, "magnetic_order": "none"}, "notes_on_the_results": {"notes": ["The gradient at Pd1, Pd2, Pd3 and Pd4 is what is left of large parts that cancel. In our repeats of gradients over 0.3 × 10²¹ V/m² that passed our other checks, our DFT code's and VASP's sizes differed by over a quarter at 3 of 36 sites of Pd and 12 of 55 of Pt.", "At Ca, Pd1, Pd2, Pd3 and Pd4, a coarser mesh of k-points may change the gradient by up to a quarter, or by 0.04 × 10²¹ V/m² where it is small."]}, "run_times": {"this_property": ["Our DFT code, r²SCAN single point with electric field gradients (12 atoms, 968 k-points): 8 s on 16 vCPUs (AMD EPYC).", "Our DFT code, r²SCAN single point with electric field gradients (12 atoms, 486 k-points): 29 s on 4 vCPUs (Intel Xeon).", "Together these used 4.1 vCPU-minutes."]}}